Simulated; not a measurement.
{"formula": "Ge4Se3S", "space_group": "P-1", "property": "point defect", "of": {"defect": "Cr on Ge's site", "site": ["Ge", "2i", 0.2415, 0.6162, 0.6207]}, "method": {"name": "HSE06 supercell at one k-point, with the atoms relaxed from where r²SCAN+rVV10 left them after a search in PBEsol, and corrected for its size, with r²SCAN+rVV10's changes of energy in a larger supercell of 144 atoms", "program": "VASP 6.6.1, with our DFT code for the band gap and the permittivities, and pydefect 0.10.1 for the correction", "known_error": "Twelve levels of V to Ni in five semiconductors, none an oxide or halide, lay 0.2 eV too near the valence band on average and up to 0.75; those tests had no larger supercell and no relaxation in the hybrid. This method failed a later check on 3d metals on a host atom's site, though it would have passed without the cases in Ge. It missed 10 of 29 measured levels, and we allowed at most a fifth. With each missed one put at a band edge, it was off by 22% of the gap on average, and a guess of mid-gap by 22%. That leaves out 16 more, which it hadn't settled or hadn't been run for. Of the 14 in hosts other than Ge it missed 1, and was off by 9%, against that guess's 22%."}, "notes": ["Where Cr has a partly filled d or f shell, its levels are less sure, since its starting structures and spins come from semilocal functionals, and a hybrid too can misplace such a shell.", "Only the nearest neighbours are listed, so longer bonds may be left out. An element's sites are numbered in the order in which the structure lists them.", "The remaining notes are on the crystal's structure and ground state.", "The gap in r²SCAN+rVV10 is typically 20 to 30% too narrow, by our tests."], "caution": "Some of these results are doubtful; see the notes after them.", "values": {"host_band_gap_eV": 1.46, "stable_charges": [0, -1], "transition_levels": [{"charges": "0/-1", "above_valence_band_eV": 1.36, "below_conduction_band_eV": 0.1}]}, "structure": {"cell": {"a": 5.877, "b": 5.877, "c": 11.481, "alpha": 101.78, "beta": 102.24, "gamma": 100.62}, "sites": [["Ge", "2i", 0.1279, 0.2457, 0.1247], ["Ge", "2i", 0.2415, 0.6162, 0.6207], ["Ge", "2i", 0.244, 0.8698, 0.3799], ["Ge", "2i", 0.3624, 0.255, 0.8678], ["Se", "2i", 0.2074, 0.6968, 0.1511], ["Se", "2i", 0.2975, 0.8065, 0.8499], ["Se", "2i", 0.3034, 0.2988, 0.3547], ["S", "2i", 0.1889, 0.2113, 0.6501]], "relaxed_in": "r²SCAN+rVV10", "starting_structure": "an ordered model of a disordered alloy, made by putting other elements into a structure from the Materials Project or the Crystallography Open Database and relaxing it with the learned potential PET-OMat"}, "ground_state": {"method": "r²SCAN+rVV10", "program": "our DFT code", "energy_above_hull_meV_per_atom": 31, "magnetic_order": "none"}, "notes_on_the_results": {"notes": ["Charges from +4 to −2 were calculated, in a supercell of 64 atoms whose images lie 11.8 Å apart. There, at one mean-value k-point, away from Γ, VASP relaxed 138 defect structures with PBEsol, and then, with r²SCAN+rVV10, the best at each charge that the defect held. A relaxation stops, often at its first step in the second functional, once it is predicted to gain under 4 meV more in the first or 8 meV in the second, and that gain is counted. One that runs out of steps may have up to 50 meV left. The size correction (after Kumagai and Oba) uses a static permittivity of 17 to 22 by axis. Each of three sites of Ge had its own search through the charges. The numbers here are for the site Ge2, on which the defect costs least in r²SCAN+rVV10, to within 0.05 eV, at a charge of 0. Of the four sites that Ge has, only three were calculated.", "VASP then relaxed the perfect cell and eight of the defect's structures in HSE06, on the same lattice but without dispersion forces. The perfect cell's atoms moved by up to 0.01 Å, which gained 0.02 eV, and the defect's structures were given the same moves beforehand. The valence-band top is the perfect cell's highest level, moved by r²SCAN's step from its k-point to the true top. The gap of 1.46 eV is HSE06's by our DFT code on r²SCAN's structure, plus the 0.01 eV by which relaxing widened it at the cell's k-point.", "With r²SCAN+rVV10, VASP also relaxed the states that are stable or nearly so in a larger supercell, of 144 atoms whose images lie 15.6 Å apart, and corrected them likewise. That changed their energies by −0.05 eV at +1, −0.04 eV at 0, −0.07 eV at −1 and −0.08 eV at −2. HSE06 wasn't run in that cell, and its energies at those charges are given the same changes.", "As the Fermi level rises through the gap, the defect's charge goes from 0 to −1. (0/−1) lies 1.36 eV above the valence-band top and 0.10 eV below the conduction-band bottom. No positive state was found to be stable in the gap (though +1 misses by under 0.01 eV).", "Counting from the valence-band top, the study from r²SCAN+rVV10's energies, in HSE06's gap of 1.45 eV on r²SCAN's structure, has (+1/0) at 0.24 eV; (0/−1) at 1.14 eV.", "At a charge of 0, with four unpaired electrons and 93% of the atoms' spin on one Cr, it has 1 S at 2.42 Å and 3 Se at 2.55 to 2.65 Å, where Ge had 1 S at 2.44 Å and 2 Se at 2.56 Å, and lies 0.7 Å off the site. At a charge of −1, with five unpaired electrons and 91% of the atoms' spin on one Cr, it has 1 S at 2.50 Å, 3 Se at 2.66 to 2.74 Å and 1 Ge at 3.01 Å, where Ge had 1 S at 2.44 Å and 2 Se at 2.56 Å, and lies 0.7 Å off the site.", "In HSE06 some of the charge is in a band at a charge of +4, so that state is left out.", "The defect's own relaxation in HSE06 gained 0.07 eV at +2, 0.02 eV at +1, 0.03 eV at 0, 0.04 eV at −1 and 0.03 eV at −2.", "The levels on the other sites are only for information, and are from r²SCAN+rVV10's energies in the first supercell, counted from HSE06's valence-band top. On Ge1 it costs 0.29 eV more in mid-gap, and has (+1/0) at 0.28 eV; (0/−1) at 1.15 eV. On Ge3 it costs 0.08 eV more in mid-gap, and has (+1/0) at 0.18 eV; (0/−1) at 1.16 eV; (−1/−2) at 1.31 eV, though not all of that is settled.", "The level (0/−1) lies so near the conduction-band bottom that the charge −1 may not be stable.", "The functionals r²SCAN+rVV10, HSE06 and DD-RSH-CAM disagree on whether this defect can turn positive (a donor level) or negative (an acceptor level): in r²SCAN+rVV10 it is stable at a charge of +1, 0 and −1; in HSE06 at 0 and −1; in DD-RSH-CAM at 0. A level counts here however deep it is, and needn't dope the crystal. The one level that can be compared is (0/−1): r²SCAN+rVV10 and HSE06 put it 79% and 93% of the way up their gaps, and differ by 14% of the gap. These results aren't independent: each hybrid starts from r²SCAN+rVV10's structures and spins and tries no other charge, and r²SCAN+rVV10 takes HSE06's band edges."]}, "run_times": {"this_property": ["Our DFT code, r²SCAN single point (16 atoms, 32 k-points): 13 s on 4 vCPUs (AMD EPYC).", "Our DFT code, r²SCAN single point (16 atoms, 140 k-points): 18 s on 16 vCPUs (AMD EPYC).", "Our DFT code, r²SCAN single point with band energies, 3 runs (16 atoms): from 8 s (60 k-points, bands at 4 k-points) to 20 s (32 k-points, bands at 133 k-points) on 16 vCPUs (AMD EPYC), summing to 41 s.", "Our DFT code, r²SCAN single point with band energies (16 atoms, 32 k-points, bands at 15 k-points): 17 s on 4 vCPUs (AMD EPYC).", "Our DFT code, HSE06 single point with band energies (16 atoms, 60 k-points, bands at 9 k-points): 6.8 min on 32 vCPUs (AMD EPYC).", "Our DFT code, r²SCAN DFPT Γ-point phonons, permittivity and Born charges with their ground state (16 atoms, 84 k-points, 216-point k-mesh for the density and further k-points of its own for the field's response): 7.6 min on 16 vCPUs (AMD EPYC).", "pydefect, finite-size charge corrections, 145 runs: 1 to 4 s each on 4 vCPUs (AMD EPYC), summing to 6.3 min.", "Its runs, timed or not, include those on the perfect crystal, and the semilocal search for the defect's structures."]}}